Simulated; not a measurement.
{"formula": "Mn2ZnAs2", "space_group": "C2", "property": "the band gap in LAK, TASK, mTASK or HLE17, semilocal stand-ins for a hybrid", "method": {"name": "a meta-GGA made for gaps, starting from the crystal as relaxed in r²SCAN", "program": "VASP 6.6.1", "settings": {"functional": "mTASK"}, "run_in": "mTASK", "in_general": "Each meta-GGA is self-consistent on the ground state's structure and magnetic order, without spin–orbit coupling. Against measured gaps, our mean signed errors for s–p semiconductors and for insulators over 4.5 eV were: TASK +0.1 and −0.5 eV, mTASK +0.4 and +0.5, LAK −0.2 and −2.4, HLE17 −0.3 and −1.7, and r²SCAN −0.6 and −2.5. All were low for oxides with empty d shells, and TASK averaged −0.7 in oxides and fluorides. VASP gives the levels, and our own scripts find the band edges. Any check in GPAW calls Libxc through a wrapper of our own for LAK and HLE17, and makes some of its PAW files afresh.", "caveats": ["This follows a structure of 1991, with all the Zn in octahedra. The real crystal may have Zn and Mn mixed."]}, "structure": {"cell": {"a": 6.626, "b": 4.449, "c": 6.719, "beta": 100.05}, "sites": [["Mn", "4c", 0.1672, 0, 0.3729], ["Zn", "2a", 0, 0.2421, 0], ["As", "4c", 0.2207, 0.013, 0.7603]], "relaxed_in": "r²SCAN", "starting_structure": "a calculated one from the Materials Project"}, "values": {"band_gap_in_mTASK_in_eV": 1.01, "excess_of_the_least_direct_gap_over_the_band_gap_in_mTASK_in_eV": 0.16}, "notes_on_the_results": {"notes": ["Band gap in mTASK, by VASP, on the structure and in the magnetic order that r²SCAN gave: 1.01 eV, indirect. The least direct gap is 1.17 eV. That is in the zone of the magnetic cell, which is twice as large as the crystal's primitive cell and folds its bands.", "Band gap in r²SCAN itself, by our DFT code in the ground state: 0.62 eV, indirect.", "Moments within atomic spheres in mTASK: Mn 4.25 μB (r²SCAN has 3.95)."]}, "run_times": {"this_calculation": ["VASP, mTASK ground state and band-edge search, including its r²SCAN start (10 atoms, 120 k-points, spin-polarised): 54 min on 16 vCPUs (AMD EPYC)."]}}